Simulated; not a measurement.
{"formula": "KMn(PO4)2", "space_group": "P-1", "property": "relaxed structure and formation energy", "method": {"name": "r²SCAN+U (U = 1.7 eV on Mn)", "program": "dft", "known_error": "On oxides and halides with a U in our tests, it missed measured formation enthalpies by 0.03 eV per atom and volumes by 1% on average. Its competing phases and elements may have used any of our builds. Put on one zero, their energies agreed within 0.13 meV per atom in nine of ten, but about one magnetic run in fifty ended in another state."}, "notes": ["The hull is built from a list of measured and predicted phases of these elements, in the same method. Most of those were relaxed by a learned potential and then loosely by DFT, which in a few left the potential's cell as it was.", "The energies of the metals with a U, and of O₂, F₂ and Cl₂, each have a shift that is fitted to measured formation enthalpies.", "A label such as O1 counts that element's sites, in the structure's order.", "The formation energy is relative to bcc K, Mn's fitted energy, black P (measured enthalpies usually start from red P or else from white P, which lies higher) and O₂'s fitted energy.", "In our tests on oxides, the gap in r²SCAN with a U missed measured ones by 0.5 eV on average, and was about as often too wide as too narrow.", "r²SCAN+U can choose the wrong magnetic order, or give one to a crystal that really has none."], "caution": "Some of these results are doubtful; see the notes after them.", "values": {"formation_energy_eV_per_atom": -2.159, "energy_above_hull_meV_per_atom": 90, "band_gap_eV": 0.41, "gap_is_direct": false, "least_direct_gap_eV": 0.49, "density_g_per_cm3": 3.15, "volume_Å3_per_atom": 12.48, "magnetic_order": "ferromagnetic", "kind_of_order_is_decided_in_this_method": false, "net_moment_μB_per_formula_unit": 2.0, "dimensions_of_bonding": 3, "is_polar": false, "nearest_neighbours_Å": {"P–O": 1.54, "Mn–O": 1.87, "K–O": 2.71}, "neighbours": {"K": "12 O at 2.71 to 3.27 Å", "Mn": "6 O (2 at 1.87 and 4 at 1.89 Å) [MnO₆ octahedron]", "P": "4 O at 1.54 Å", "O1 and O3": "1 P at 1.54 Å, 1 Mn at 1.89 Å (P–O–Mn 137 to 139°) and 1 K at 2.83 to 2.99 Å", "O2": "1 P at 1.54 Å, 1 Mn at 1.87 Å (P–O–Mn 139°) and 1 K at 3.27 Å", "O4": "1 P at 1.54 Å and 3 K (1 at 2.71, 1 at 2.79 and 1 at 3.09 Å)"}, "shortest_distances_of_other_pairs_Å": {"K–P": 3.38, "K–Mn": 3.72}, "lowest_mixture_of_other_formulas": [{"formula": "KMnP2O7", "space_group": "P2_1/c", "share_of_atoms": 0.917, "formation_energy_eV_per_atom": -2.454, "structure_is_by_analogy": true}, {"formula": "O2", "share_of_atoms": 0.083}], "energy_above_that_mixture_meV_per_atom": 90}, "structure": {"cell": {"a": 4.812, "b": 4.816, "c": 7.439, "alpha": 84.84, "beta": 85.04, "gamma": 60.85}, "sites": [["K", "1a", 0, 0, 0], ["Mn", "1b", 0, 0, 0.5], ["P", "2i", 0.3572, 0.3544, 0.2876], ["O", "2i", 0.0814, 0.6766, 0.3451], ["O", "2i", 0.3011, 0.0742, 0.3583], ["O", "2i", 0.3202, 0.702, 0.6532], ["O", "2i", 0.3662, 0.3488, 0.0809]], "relaxed_in": "r²SCAN+U (U = 1.7 eV on Mn)", "before_relaxation": {"source": "a calculated one from the Open Quantum Materials Database", "space_group": "P-3", "cell": {"a": 4.659, "c": 7.894}, "sites": [["K", "1a", 0, 0, 0], ["Mn", "1b", 0, 0, 0.5], ["P", "2d", "1/3", "2/3", 0.2914], ["O", "2d", "1/3", "2/3", 0.099], ["O", "6g", 0.0307, 0.3399, 0.3549]]}}, "notes_on_the_results": {"notes": ["DFT reaches this structure both by itself and after a learned potential has taken the relaxation's first steps. No distortion of lower symmetry was looked for, except any that an order of spins or orbitals brings, so the crystal may be unstable against one.", "Opposed spins lay about as low or lower in the rougher runs, and that order may not have been relaxed in the structure by which parallel spins then gained, so the kind of order isn't decided.", "The crystal's relaxation began in space group P-3 with 12 atoms in the primitive cell, and didn't keep that symmetry.", "Through its 6 O, Mn shares corners with 6 P. Through its 4 O, P shares corners with 3 Mn. That count leaves out K.", "No other structure of this formula was found to lie lower.", "The starting structure's symmetry leaves electrons in a partly filled degenerate level, so strains that split it were tried too, and led to this state.", "Occupations of the d shells' natural orbitals, out of 1 for each spin, with U = 1.7 eV on Mn: Mn, majority 0.99 × 2, 0.98, 0.47, 0.46 and minority 0.30 × 2, 0.14, 0.12, 0.11.", "The electrons with a U may settle in several states, and this is the lowest that a search found in this cell.", "The band gap is indirect, from the zone-boundary point k = (0.5, 0, 0.5) to the zone-boundary point k = (0, 0.5, 0). Both edges of the gap belong to the majority spin. The least direct gap within one spin lies at the zone-boundary point k = (0, 0.5, 0). Here k is in the reciprocal axes of the conventional cell."]}, "run_times": {"relaxation_and_ground_state": ["The learned potential PET-OMat, first guess at the structure, which DFT may not use (12 atoms): 10 s on 4 vCPUs (AMD EPYC).", "r²SCAN+U single point, 29 runs (12 atoms): from 11 s to 39 s (both of those: 75 k-points, spin-polarised) on 4 vCPUs (Intel Xeon), summing to 10 min.", "r²SCAN+U single point, 53 runs (spin-polarised): from 4 s (12 atoms, 192 k-points, light settings) to 61 s (24 atoms, 96 k-points, light settings) on 16 vCPUs, summing to 15 min.", "r²SCAN+U search for the lowest filling of the orbitals, 4 runs (12 atoms, spin-polarised, light settings): from 11 s to 18 s (both of those: 18 k-points) on 4 vCPUs (Intel Xeon), summing to 56 s.", "r²SCAN+U relaxation, 19 runs: from 7 s (12 atoms, 288 k-points, 2 steps) to 2.9 min (48 atoms, 80 k-points, spin-polarised, 13 steps) on 16 vCPUs, summing to 13 min.", "r²SCAN+U single point with band energies, 2 runs (12 atoms, 288 k-points, spin-polarised): 10 s (bands at 59 k-points) and 16 s (bands at 432 k-points) on 16 vCPUs (AMD EPYC).", "Together these used 8.4 vCPU-hours."]}}